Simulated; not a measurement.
{"material": "amorphous Al₃₄Hf₃₄Y₃₂ oxynitride with 32% N", "family": "amorphous high-κ oxides", "design": {"base": "Al", "second": "Y", "second_percent": 32, "third": "Hf", "third_percent": 34, "fourth": null, "fourth_percent": 0, "nitrogen": 32}, "nominal_atomic_percent": {"Al": 13.94, "Hf": 13.94, "N": 18.88, "O": 40.13, "Y": 13.12}, "method": "One cell of this glass, which learned potentials quenched from the melt and DFT then relaxed. One cell's values scatter about the glass's. Springs kept the hot anions from pairing. So fast a quench leaves more disorder than a real glass has, and the composition may really crystallise or unmix. VASP then calculated the cells in r²SCAN+rVV10 at one k-point, without spin. A cell counts as relaxed if no force is over 0.15 eV/Å. A learned potential proposes how the ions follow a strain or a field, and directions in which it slides are pinned. That can leave one cell's modulus a fifth too high. The moduli are Voigt's averages, an upper bound. Neighbours are counted within 1.32 times the cation's usual distance to its three nearest anions, and their means are over the cations. The mean bond length averages each kind of bond's median. The formation energy is from the elements' crystals and molecules, whose runs had their own cutoff and k-meshes, with no correction. The electrons' responses are plain r²SCAN's. The spectrum is of independent electrons on a finer mesh, with the empty bands raised by HSE06's shift. Tauc's line is fitted where α is 30,000 to 200,000 per cm, and no gap is given where it ends well below the cells' lowest transitions. The index is at 633 nm, from ε∞ in a finite field, with that spectrum's dispersion.", "check_against_measurements": {"summary": "Against measurements on dense films and bulk glasses of oxides and oxynitrides, this method's mean error, and its root-mean-square error in a change, were: density 1% low and 5% (45 cases); Young's modulus 18% low and 21% (29 cases); index 1% high and 3% (34 cases); dielectric constant κ 3% low and 37% (76 cases); Tauc gap 13% low and 23% (31 cases, and 1 with no value). Over amorphous materials of all sorts, they were 1% high and 2% for 50 bond lengths, and 1% high and 13% for 53 coordination numbers. No formation energy or thermal conductivity was compared.", "properties": {"density": {"bar": "met", "least_change_taken_as_resolved": "12%"}, "Young's modulus": {"bar": "missed, with an error in a change of 21% (23% among films), against a bar of 11% and 64% for predicting no change", "least_change_taken_as_resolved": "26%"}, "refractive index": {"bar": "missed, with an error in a change of 4.1% among films, against a bar of 3.5% and 19% for predicting no change", "least_change_taken_as_resolved": "7%"}, "dielectric constant κ": {"bar": "missed, with an error in a change of 37% (45% among films), against a bar of 15% and 90% for predicting no change", "least_change_taken_as_resolved": "57%"}, "Tauc gap": {"bar": "missed, with an error in a change of 23%, against a bar of 9% and 39% for predicting no change", "least_change_taken_as_resolved": "26%"}, "mean bond length": {"bar": "missed, with an error in a change of 2.7% among films, against a bar of 2% and 22% for predicting no change", "least_change_taken_as_resolved": "4%"}, "mean coordination number": {"bar": "missed, with an error in a change of 13% (15% among films), against a bar of 10% and 69% for predicting no change", "least_change_taken_as_resolved": "17%"}}}, "atoms_in_the_cell": {"Al": 14, "Hf": 14, "N": 19, "O": 40, "Y": 13}, "density_g_per_cm3": 6.251, "youngs_modulus_gpa": 138.962, "mean_coordination": 5.244, "mean_bond_length_angstrom": 2.131, "formation_energy_ev_per_atom": -2.907, "static_dielectric_constant": 16.644, "refractive_index": 2.135, "tauc_gap_ev": 3.763, "bulk_modulus_gpa": 113.867, "shear_modulus_gpa": 53.587, "electronic_dielectric_constant": 4.356, "hse06_gap_between_levels_at_gamma_ev": 3.601, "failures": [], "structure_from_the_learned_potential": {"cubic_cell_side_angstrom": 10.962, "positions_angstrom": {"Al": [[2.205, 3.769, 7.678], [7.259, 10.094, 5.263], [0.531, 6.145, 2.852], [7.021, 0.966, 7.801], [7.07, 6.108, 5.636], [0.785, 10.421, 4.213], [1.637, 4.249, 10.789], [5.945, 5.185, 3.324], [3.267, 1.411, 0.503], [8.634, 10.67, 2.67], [0.327, 2.824, 4.83], [8.041, 1.34, 10.957], [4.541, 2.956, 4.762], [3.385, 10.106, 2.251]], "Hf": [[0.879, 1.197, 9.464], [3.195, 6.636, 1.881], [9.084, 7.844, 7.595], [5.696, 8.612, 7.551], [9.065, 2.934, 8.913], [10.551, 5.298, 6.173], [2.394, 3.192, 2.524], [5.077, 9.46, 10.94], [5.897, 1.43, 2.221], [2.58, 1.415, 6.135], [3.727, 10.88, 8.498], [7.223, 6.872, 10.126], [10.912, 6.161, 9.44], [3.608, 9.083, 5.136]], "N": [[1.691, 2.426, 0.191], [1.486, 7.502, 9.63], [3.612, 8.558, 1.032], [9.465, 2.509, 10.886], [3.028, 10.483, 6.601], [4.188, 2.56, 1.623], [2.529, 10.144, 3.826], [7.313, 8.435, 8.6], [1.307, 3.86, 6.066], [10.391, 10.355, 2.99], [0.444, 6.4, 4.7], [10.903, 6.871, 7.467], [2.383, 1.893, 8.142], [5.19, 10.489, 2.034], [2.128, 5.115, 2.875], [4.296, 8.783, 9.024], [9.248, 7.266, 9.833], [6.695, 8.298, 0.482], [7.786, 0.716, 6.106]], "O": [[9.721, 3.531, 5.14], [8.005, 1.33, 2.949], [4.322, 0.486, 10.384], [7.61, 5.079, 0.061], [6.597, 2.173, 0.436], [5.719, 1.882, 4.158], [5.666, 10.831, 7.85], [3.148, 5.223, 0.199], [3.883, 7.496, 3.709], [10.102, 9.534, 8.175], [7.984, 0.587, 9.304], [5.657, 9.312, 5.456], [7.653, 9.522, 3.578], [5.547, 5.555, 9.499], [7.04, 3.978, 2.679], [2.901, 7.671, 6.37], [2.946, 2.344, 4.249], [1.534, 4.603, 9.076], [1.272, 7.455, 1.871], [9.77, 4.597, 8.257], [0.219, 9.387, 5.55], [10.835, 10.727, 10.697], [4.362, 2.588, 6.453], [7.118, 2.748, 8.197], [5.915, 6.656, 6.842], [0.13, 5.022, 0.325], [3.486, 5.018, 7.439], [2.262, 0.119, 1.256], [6.857, 4.371, 5.74], [1.85, 10.389, 9.218], [0.465, 2.647, 3.036], [5.217, 5.951, 1.884], [10.382, 1.635, 8.123], [6.779, 6.601, 3.996], [9.736, 6.228, 2.604], [4.582, 4.638, 4.333], [8.747, 6.474, 5.954], [8.377, 10.833, 0.922], [8.531, 9.063, 5.978], [0.62, 1.079, 5.302]], "Y": [[9.89, 0.007, 6.569], [7.772, 2.622, 4.724], [2.698, 5.774, 5.187], [3.401, 6.46, 9.203], [1.323, 8.685, 7.618], [10.875, 1.113, 1.476], [9.096, 4.505, 1.407], [1.407, 9.018, 0.238], [6.004, 8.225, 2.678], [5.562, 4.23, 0.45], [9.756, 7.973, 4.299], [5.584, 4.339, 7.509], [8.879, 9.577, 10.126]]}}, "structure_relaxed_by_dft": {"cubic_cell_side_angstrom": 10.947, "positions_angstrom": {"Al": [[2.189, 3.741, 7.669], [7.245, 10.085, 5.255], [0.525, 6.139, 2.833], [7.004, 0.969, 7.774], [7.057, 6.115, 5.631], [0.784, 10.395, 4.208], [1.633, 4.241, 10.783], [5.937, 5.182, 3.325], [3.271, 1.406, 0.521], [8.615, 10.666, 2.666], [0.319, 2.818, 4.819], [8.045, 1.337, 10.926], [4.537, 2.935, 4.747], [3.381, 10.081, 2.25]], "Hf": [[0.87, 1.212, 9.478], [3.195, 6.631, 1.867], [9.081, 7.83, 7.596], [5.675, 8.626, 7.542], [9.037, 2.909, 8.876], [10.537, 5.287, 6.161], [2.396, 3.199, 2.52], [5.078, 9.459, 10.917], [5.909, 1.433, 2.212], [2.567, 1.407, 6.095], [3.704, 10.923, 8.487], [7.214, 6.866, 10.133], [10.898, 6.14, 9.442], [3.598, 9.058, 5.137]], "N": [[1.696, 2.421, 0.222], [1.489, 7.48, 9.629], [3.618, 8.545, 1.032], [9.497, 2.485, 10.837], [3.007, 10.46, 6.6], [4.204, 2.565, 1.624], [2.523, 10.114, 3.826], [7.299, 8.398, 8.584], [1.308, 3.836, 6.047], [10.371, 10.346, 2.993], [0.437, 6.393, 4.686], [10.897, 6.848, 7.467], [2.399, 1.871, 8.137], [5.18, 10.484, 2.024], [2.116, 5.12, 2.875], [4.279, 8.791, 9.021], [9.236, 7.266, 9.816], [6.696, 8.306, 0.492], [7.779, 0.719, 6.096]], "O": [[9.699, 3.522, 5.141], [8.027, 1.36, 2.925], [4.327, 0.505, 10.375], [7.622, 5.078, 0.077], [6.616, 2.181, 0.426], [5.716, 1.86, 4.148], [5.658, 10.81, 7.844], [3.147, 5.216, 0.187], [3.873, 7.48, 3.708], [10.101, 9.518, 8.162], [7.982, 0.594, 9.27], [5.641, 9.315, 5.449], [7.637, 9.525, 3.572], [5.555, 5.549, 9.483], [7.015, 3.966, 2.666], [2.914, 7.646, 6.392], [2.946, 2.326, 4.23], [1.482, 4.539, 9.067], [1.267, 7.454, 1.873], [9.725, 4.59, 8.243], [0.222, 9.36, 5.544], [10.82, 10.711, 10.688], [4.348, 2.578, 6.439], [7.082, 2.745, 8.166], [5.89, 6.658, 6.823], [0.138, 5.016, 0.362], [3.467, 4.989, 7.449], [2.259, 0.117, 1.267], [6.824, 4.378, 5.699], [1.852, 10.386, 9.221], [0.461, 2.664, 3.028], [5.21, 5.945, 1.879], [10.389, 1.633, 8.1], [6.772, 6.6, 3.989], [9.711, 6.223, 2.597], [4.557, 4.611, 4.292], [8.737, 6.451, 5.966], [8.35, 10.823, 0.919], [8.511, 9.049, 5.97], [0.616, 1.069, 5.275]], "Y": [[9.879, 0.001, 6.553], [7.755, 2.625, 4.721], [2.691, 5.769, 5.182], [3.414, 6.469, 9.174], [1.329, 8.683, 7.62], [10.856, 1.117, 1.488], [9.087, 4.472, 1.433], [1.413, 9.006, 0.245], [5.989, 8.225, 2.679], [5.577, 4.222, 0.46], [9.737, 7.966, 4.283], [5.568, 4.338, 7.49], [8.89, 9.563, 10.121]]}}, "run_times": ["melt and quench on the learned potential PET-MAD-S 1.6 (with VASP's single points, to correct its pressure), 6 runs (98 to 100 atoms): 5,736 to 8,109 s each on 4 vCPUs (AMD EPYC, Intel Xeon).", "r²SCAN+rVV10 relaxation in VASP, 6 runs (98 to 100 atoms): 288 to 606 s each on 16 vCPUs (AMD EPYC, Intel Xeon).", "r²SCAN response to a field in VASP, 4 runs (100 atoms): 1,252 to 1,715 s each on 16 vCPUs (AMD EPYC).", "r²SCAN+rVV10 force constants in VASP, 4 runs (100 atoms): 467 to 869 s each on 16 vCPUs (AMD EPYC, Intel Xeon).", "r²SCAN+rVV10 elastic constants in VASP, 6 runs (98 to 100 atoms): 808 to 1,021 s each on 16 vCPUs (AMD EPYC, Intel Xeon).", "HSE06 levels in VASP, 4 runs (100 atoms): 257 to 301 s each on 16 vCPUs (AMD EPYC).", "r²SCAN optical spectrum in VASP, 4 runs (100 atoms): 788 to 838 s each on 16 vCPUs (AMD EPYC)."]}